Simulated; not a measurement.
{"formula": "InTaO4", "space_group": "Pnc2", "property": "surface energy and band edges", "of": {"face": "(1 0 1)", "terminations": ["O, with InO at 0.41 Å beneath it as cut", "O, with Ta at 0.55 Å beneath it as cut"]}, "method": {"name": "r²SCAN on a slab", "program": "dft"}, "notes": ["The cut breaks 8.0 In–O (2.11 to 2.20 Å) and 8.0 Ta–O (1.90 to 2.20 Å) bonds per nm², for the two new faces together.", "The slab's two sides differ, so its energy and stress are their means, and any pair of numbers is in the order of the terminations.", "The slab is bare and stoichiometric. A learned potential (PET-OMat) chose its cut.", "The values leave out spin–orbit coupling.", "The remaining notes are on the crystal's structure and ground state.", "In a wide-gap oxide of Ti, V, Nb, Ta, Mo or W, the gap in r²SCAN is typically 0 to 15% below the measured edge of absorption, by our tests."], "caution": "Some of these results are doubtful; see the notes after them.", "structure": {"cell": {"a": 5.237, "b": 4.804, "c": 5.774}, "sites": [["In", "2a", 0, 0, 0], ["Ta", "2b", 0.5, 0, 0.3624], ["O", "4c", 0.1922, 0.2095, 0.2879], ["O", "4c", 0.3483, 0.7409, 0.5689]], "relaxed_in": "r²SCAN", "starting_structure": "a calculated one from the Alexandria database", "slab": {"atoms": 60, "thickness_A": 19.4, "surface_cell": {"a": 4.8, "b": 7.8, "gamma": 90.0}}}, "values": {"mean_surface_energy_J_per_m2": null, "ionisation_energy_eV": null, "electron_affinity_eV": null}, "ground_state": {"method": "r²SCAN", "program": "dft", "energy_above_hull_meV_per_atom": 30, "magnetic_order": "none"}, "notes_on_the_results": {"notes": ["As cut, the slab has an electric field inside, from a polar cut or from charge that passes between its sides, and it wasn't relaxed. Another termination of this face needn't have one. Such a field tilts a slab's levels, and makes its energy depend on its thickness. So its figures are unreliable, and none is given as a value.", "The remaining notes are on the crystal's structure and ground state.", "The crystal lies 30 meV per atom above another structure of this formula, a measured one (COD 4329321) in space group P2/c."], "on_the_method": {"known_error": "None applies, since it gives no value."}}, "run_times": {"this_property": ["The learned potential PET-OMat, first guess at the structure, which DFT may not use (12 atoms): 8 s on 4 vCPUs (AMD EPYC).", "The learned potential PET-OMat, screening and relaxations of candidate slabs, 5 runs (at most 128 atoms): from 84 s (1 face) to 6.3 min (13 faces) on 16 vCPUs, summing to 15 min.", "r²SCAN single point, 8 runs: from 16 s (36 atoms, 16 k-points, cell with vacuum) to 4.4 min (96 atoms, 48 k-points, cell with vacuum) on 16 vCPUs (AMD EPYC), summing to 8.8 min.", "r²SCAN single point, 6 runs: from 9 s (12 atoms, 100 k-points) to 27 s (36 atoms, 9 k-points, cell with vacuum) on 4 vCPUs (AMD EPYC), summing to 88 s.", "r²SCAN relaxation in a fixed cell, 2 runs (12 k-points, cell with vacuum): 28 s (60 atoms, 5 steps) and 32 s (36 atoms, 8 steps) on 16 vCPUs (AMD EPYC).", "r²SCAN single point with band energies (60 atoms, 16 k-points, bands at 38 k-points, cell with vacuum): 84 s on 16 vCPUs (Intel Xeon).", "r²SCAN single point with band energies, 2 runs (12 atoms, bands at 1 k-point): 7 s (36 k-points) and 7 s (54 k-points) on 4 vCPUs (AMD EPYC).", "HSE06 single point with band energies (12 atoms, 36 k-points, bands at 2 k-points): 18 s on 16 vCPUs (AMD EPYC).", "HSE06 single point (36 atoms, 9 k-points, cell with vacuum): 54 s on 16 vCPUs (AMD EPYC).", "Together these used 7.5 vCPU-hours.", "These runs were for 5 cuts of its faces together."]}}